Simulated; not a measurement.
{"formula": "Ca2LaSnO", "space_group": "P4/mmm", "property": "orbital make-up of the electronic states", "method": {"name": "r²SCAN, with Löwdin's projections of the states", "program": "our DFT code", "known_error": "In our tests on 61 crystals, our DFT code and VASP agreed within 0.05 eV on a centre and 1 point on a share nine times in ten, but another choice of orbitals often changes a share by 10 to 60% of itself, and typically moves a centre by 0.1 eV, or by 0.3 for an early metal's d and 0.7 for a metal's p."}, "notes": ["Our DFT code projects the states on free atoms' orbitals, made orthogonal by Löwdin's method, and our own script averages over energy, so counts and shares are approximate.", "A shell's centre is the mean energy of the middle 80% of its filled states, over all its element's atoms, and its marks are the means around their 10% and 90% points. Its count includes its share of the bonds, so a formally empty shell has one too.", "What a shell has below the lowest energy that is counted, as in the 2s bands of N, O and F, is left out, so its count can be short.", "Energies are from the Fermi level, and states are counted down to −12 eV, or −17 for Sn 5s. A shell may have gaps between its marks, so its centre is a mean and needn't be a level. Weight in a distant band can pull a mark far out, and the centre too.", "Densities of states are of both spins, and are converged to about 5%, except beside narrow peaks and in dips. Those at the Fermi level are averaged over about 0.1 eV, so beside a steep edge they take in its tail.", "The rest of the states lies in shells that aren't named, such as most elements' outer s, or in no orbital, as between the atoms. Most metals' empty p shells aren't projected on, so their neighbours' counts and shares take in part of that weight.", "The empty d shell of Ca is projected on for the shares, and not for the counts.", "The d shells of Ca and La are wide enough to take in part of the neighbours' states, so their weight in the filled states and at the Fermi level can be too high.", "The f shell of La is empty in the free atom, so its count is mixed in from other states, and its weight in the filled states and at the Fermi level depends much on the projection.", "These states are calculated without spin–orbit coupling, which would split Sn 5p."], "values": {"filled_shells": {"La 5d": {"electrons_per_atom": 2.3, "centre_eV": -2.68, "lower_mark_eV": -6.8, "upper_mark_eV": -0.2}, "La 4f": {"electrons_per_atom": 0.2, "centre_eV": -3.07, "lower_mark_eV": -6.0, "upper_mark_eV": -0.2}, "Sn 5s": {"electrons_per_atom": 1.5, "centre_eV": -7.73, "lower_mark_eV": -8.1, "upper_mark_eV": -6.9}, "Sn 5p": {"electrons_per_atom": 3.7, "centre_eV": -2.4, "lower_mark_eV": -3.3, "upper_mark_eV": -1.7}, "O 2p": {"electrons_per_atom": 5.1, "centre_eV": -5.83, "lower_mark_eV": -6.4, "upper_mark_eV": -5.0}}, "states_at_the_fermi_level_per_eV_per_atom": 0.58, "mean_states_per_eV_per_atom_in_ranges_from_the_fermi_level": {"−1.5 to 0 eV": 0.16, "−0.3 to 0 eV": 0.43, "0 to 0.3 eV": 0.83, "0 to 1.5 eV": 1.22}, "shares_at_the_fermi_level_percent": {"La 5d": 49, "Ca 3d": 35, "Sn 5p": 4, "La 4f": 4, "O 2p": 2, "the rest": 6}, "states_at_the_fermi_level_per_eV_per_atom_of_its_element": {"Ca 3d": 0.51, "La 5d": 1.43, "La 4f": 0.1, "Sn 5s": 0.009, "Sn 5p": 0.11, "O 2p": 0.058}}, "structure": {"cell": {"a": 4.868, "c": 5.016}, "sites": [["Ca", "2e", 0, 0.5, 0.5], ["La", "1a", 0, 0, 0], ["Sn", "1c", 0.5, 0.5, 0], ["O", "1b", 0, 0, 0.5]], "relaxed_in": "r²SCAN", "starting_structure": "a calculated one from the Alexandria database"}, "ground_state": {"method": "r²SCAN", "program": "our DFT code", "energy_above_hull_meV_per_atom": 82, "magnetic_order": "none"}, "notes_on_the_results": {"notes": ["Within 1.5 eV of the Fermi level the density of states, per eV and atom and averaged over about 0.1 eV, is highest (3.12) at the upper end of that range. Within 1.5 eV of the Fermi level it is lowest (0.017) at −1.00 eV."]}, "run_times": {"this_property": ["Our DFT code, r²SCAN single point with density of states, 2 runs (5 atoms, 7×7×7 k-mesh, 2,548-point k-mesh for the density of states): 20 to 22 s each on 4 vCPUs.", "Of these, the runs added for the analysis of the shells (methods run: r²SCAN) used 80 vCPU-seconds.", "Of these, the runs added for the analysis of the Fermi level (methods run: r²SCAN) used 88 vCPU-seconds.", "A calculation may also rest on runs that weren't added for it."]}}